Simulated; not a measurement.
{"formula": "Ca3PuN4", "space_group": "C2/m", "property": "electric field gradients and quadrupole couplings", "method": {"name": "r²SCAN", "program": "our DFT code", "known_error": "In our tests on 74 crystals, none a known magnet or with a U, 83 quadrupole couplings lay typically 10% from the measured ones, but small ones can be far off, and in four salts with nearly degenerate d orbitals Fe's Mössbauer splittings were mostly 1.6 to 3 times too large."}, "notes": ["The gradients are for atoms at rest. Vzz is the tensor's principal value of largest size. A coupling is the size of eQVzz/h, for the isotope's tabulated quadrupole moment Q (Stone, IAEA, INDC(NDS)-0833, 2021). A site's number counts its element's sites in the structure's order.", "Spin–orbit coupling is left out, which can move the gradients at and beside Pu. In our tests it moved some heavy elements' by next to nothing, and Bi's in Bi₂Se₃ by over half.", "The gradients are those of the magnetic state, whose order, uneven filling of the orbitals or slight distortion can give a site a gradient or an asymmetry that the structure's symmetry forbids. Where it makes a site's atoms differ, the largest is given. An NQR line leaves out the hyperfine field of that order, which would split it.", "The remaining notes are on the crystal's structure and ground state.", "A partly filled 5f shell has several states in r²SCAN, and a calculation can end in one that is up to 0.1 eV per atom above the lowest, with another gap and another ranking of the magnetic orders. An order of the 5f electrons can distort a crystal far more here than it really does: in our tests it strained a cubic one by 3.5%.", "r²SCAN puts the filled 5f levels of plutonium too high and the empty ones too low, so the real gap may be much wider than r²SCAN's.", "With spin–orbit coupling a gap in r²SCAN is usually too narrow, so it needn't be nearer the real one than the gap without.", "r²SCAN can choose the wrong magnetic order, or give one to a crystal that really has none."], "caution": "Some of these results are doubtful; see the notes after them.", "values": {"sites": {"Ca1": {"Vzz_1e21_V_per_m2": -2.82, "asymmetry": 0.24, "isotope": "43Ca", "quadrupole_coupling_size_MHz": 2.79, "highest_NQR_line_MHz": 0.594}, "Ca2": {"Vzz_1e21_V_per_m2": -2.87, "asymmetry": 0.13, "isotope": "43Ca", "quadrupole_coupling_size_MHz": 2.83, "highest_NQR_line_MHz": 0.606}, "Ca3": {"Vzz_1e21_V_per_m2": 7.77, "asymmetry": 0.38, "isotope": "43Ca", "quadrupole_coupling_size_MHz": 7.67, "highest_NQR_line_MHz": 1.62}, "Pu1": {"Vzz_1e21_V_per_m2": null}, "Pu2": {"Vzz_1e21_V_per_m2": null}, "N1": {"Vzz_1e21_V_per_m2": -2.21, "asymmetry": 0.83, "Vzz_axis": "towards a neighbouring Ca", "isotope": "14N", "quadrupole_coupling_size_MHz": 1.09, "highest_NQR_line_MHz": 1.05}, "N2": {"Vzz_1e21_V_per_m2": 1.88, "asymmetry": 0.52, "Vzz_axis": "along b (towards a neighbouring Pu)", "isotope": "14N", "quadrupole_coupling_size_MHz": 0.927, "highest_NQR_line_MHz": 0.816}, "N3": {"Vzz_1e21_V_per_m2": -2.18, "asymmetry": 0.83, "Vzz_axis": "at 90° to its shortest bond (to Pu)", "isotope": "14N", "quadrupole_coupling_size_MHz": 1.08, "highest_NQR_line_MHz": 1.03}, "N4": {"Vzz_1e21_V_per_m2": 1.81, "asymmetry": 0.77, "Vzz_axis": "towards a neighbouring Pu", "isotope": "14N", "quadrupole_coupling_size_MHz": 0.893, "highest_NQR_line_MHz": 0.843}, "N5": {"Vzz_1e21_V_per_m2": -0.98, "asymmetry": 0.65, "Vzz_axis": "along b", "isotope": "14N", "quadrupole_coupling_size_MHz": 0.483, "highest_NQR_line_MHz": 0.44}}}, "structure": {"cell": {"a": 10.912, "b": 4.904, "c": 9.748, "beta": 116.52}, "sites": [["Ca", "4i", 0.2505, 0, 0.3778], ["Ca", "4i", 0.2517, 0, 0.8734], ["Ca", "4i", 0.4947, 0, 0.2482], ["Pu", "2a", 0, 0, 0], ["Pu", "2c", 0, 0, 0.5], ["N", "2b", 0, 0.5, 0], ["N", "2d", 0, 0.5, 0.5], ["N", "4i", 0, 0, 0.2789], ["N", "4i", 0.2013, 0, 0.6003], ["N", "4i", 0.2033, 0, 0.1021]], "relaxed_in": "r²SCAN", "starting_structure": "a calculated one, made by putting other elements into a structure from the Materials Project or the Crystallography Open Database and relaxing it with the learned potential PET-OMat"}, "ground_state": {"method": "r²SCAN", "program": "our DFT code", "energy_above_hull_meV_per_atom": 0, "magnetic_order": "ferrimagnetic"}, "repeats": [{"of": "a calculation of field gradients", "report": ["Where the record gives no value, any figure that this repeat has for it isn't a value either.", "Electric field gradients at N, by VASP in r²SCAN, for the crystal at rest. Vzz is the tensor's principal value of largest size, in 10²¹ V/m², and η its asymmetry. C_Q is the size of eQVzz/h, for ¹⁴N, which has spin 1 and Q = +20.44 mb. Every atom is held where it was in our DFT code's calculation of the field gradients.", "N1: Vzz = −2.27 towards a neighbouring Ca and η = 0.84, so ¹⁴N has C_Q = 1.12 MHz and its highest NQR line at 1.08 MHz.", "N2: Vzz = +1.89 along b (towards a neighbouring Pu) and η = 0.55, so ¹⁴N has C_Q = 0.934 MHz and its highest NQR line at 0.828 MHz.", "N3: Vzz = −2.23 at 90° to its shortest bond (to Pu) and η = 0.78, so ¹⁴N has C_Q = 1.10 MHz and its highest NQR line at 1.04 MHz.", "N4: Vzz = +1.77 towards a neighbouring Pu and η = 0.82, so ¹⁴N has C_Q = 0.874 MHz and its highest NQR line at 0.835 MHz.", "N5: Vzz = −0.95 along b and η = 0.51, so ¹⁴N has C_Q = 0.469 MHz and its highest NQR line at 0.412 MHz.", "Of these sites N1 counts, since its gradient is the largest.", "Vzz at other sites: Ca1 −2.75, Ca2 −2.79, Ca3 +7.60, Pu1 −51.4, Pu2 +50.6. Vzz at Pu is unsure, since the f shell may be partly filled, and this calculation can't be relied on for which of its orbitals are filled.", "Spin–orbit coupling is left out, which can move the gradients at and beside Pu.", "In our tests in r²SCAN, gradients of over 10²¹ V/m² differed between the two codes by 2.5% in the median, and by 14% or more at one site in ten.", "The number of sites follows from the structure, which the repeat holds, so it isn't checked."]}], "notes_on_the_results": {"notes": ["In 10²¹ V/m², Vzz comes out as −55.4 (asymmetry 0.28) at Pu1 and +44.8 (asymmetry 0.22) at Pu2. That isn't given as a value, since the f shell may be partly filled, and this calculation can't be relied on for which of its orbitals are filled.", "By Löwdin's projections, N1's p orbital along the axis of Vzz holds 1.47 electrons, and the two across it 1.36 each on average; N2's p orbital along the axis of Vzz holds 1.29 electrons, and the two across it 1.41 each on average; N3's p orbital along the axis of Vzz holds 1.43 electrons, and the two across it 1.32 each on average. These counts move charge from anions to cations, so they compare only between sites with like neighbours, and to about 0.03 electron. In our tests an imbalance of under 0.2 electron followed the gradient poorly.", "Where the asymmetry is near 1, Vzz's sign and axis say little.", "The remaining notes are on the crystal's structure and ground state.", "The crystal's relaxation began in space group I4/mmm with 8 atoms in the primitive cell, and didn't keep that symmetry.", "The ground state's moments on plutonium are the spins alone, without the orbital moments that spin–orbit coupling brings. The real moments on plutonium, and their order, may be quite different, or they may vanish."]}, "run_times": {"this_property": ["Our DFT code, r²SCAN single point with electric field gradients (16 atoms, 192 k-points, spin-polarised): 36 s on 16 vCPUs (Intel Xeon).", "Our DFT code, r²SCAN single point (16 atoms, 192 k-points, spin-polarised): 36 s on 16 vCPUs (Intel Xeon).", "Together these used 19 vCPU-minutes."]}}